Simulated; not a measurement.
{"formula": "Na6ZnS4", "space_group": "P6_3mc", "property": "Pockels effect", "method": {"name": "r²SCAN perturbation theory for χ⁽²⁾, the Raman tensors, the Born charges and the vibrations at Γ, in a clamped cell at 0 K and at low optical frequency", "program": "The DFT code, with our own scripts for combining those by Veithen, Gonze and Ghosez's formula", "known_error": "In our tests on ten bulk crystals with gaps over 1.5 eV in r²SCAN, a main entry was typically 16% from the measured one and 0.6 to 1.3 times it, but three or four times off against films of AlN and GaN, and other entries were rougher."}, "notes": ["r is in Voigt's notation, with x along a and z along c. Symmetry gives the entries that aren't listed, and all change sign in the inverted crystal.", "Each largest value is over all polarisations of the light and directions of the field. The field's sense, which isn't given, is the one that makes r positive, and its parts' signs follow that.", "A field E changes the refractive index n by −n³rE/2.", "The remaining notes are on the crystal's structure and ground state.", "The gap in r²SCAN is typically 20 to 30% too narrow, by our tests."], "structure": {"cell": {"a": 8.889, "c": 6.867}, "sites": [["Na", "6c", 0.1475, 0.8525, 0], ["Na", "6c", 0.4699, 0.5301, 0.327], ["Zn", "2b", "1/3", "2/3", 0.7101], ["S", "2b", "1/3", "2/3", 0.0549], ["S", "6c", 0.188, 0.812, 0.6033]], "relaxed_in": "r²SCAN", "starting_structure": "a calculated one from the Materials Project"}, "values": {"largest_r_pm_per_V": 3.05, "largest_n3r_pm_per_V": 21.2, "largest_n3r_over_the_permittivity_along_the_field_pm_per_V": 2.6, "of_the_largest_r": {"light_polarised": "along c", "field": "along c", "electrons_part_pm_per_V": 1.52, "ions_part_pm_per_V": 1.53, "clamped_permittivity_along_the_field": 8.16, "vibrations_that_give_most": [{"frequency_cm-1": 197, "part_pm_per_V": 2.0, "kinetic_energy": "59% on Na and 40% on S"}, {"frequency_cm-1": 278, "part_pm_per_V": -0.37, "kinetic_energy": "82% on S and 14% on Zn"}, {"frequency_cm-1": 146, "part_pm_per_V": -0.36, "kinetic_energy": "88% on Na"}]}, "r_pm_per_V": {"r33": -3.05, "r13": 0.9, "r51": 0.58}, "electrons_parts_pm_per_V": {"r33": -1.52, "r13": 0.34, "r51": 0.33}, "ions_parts_pm_per_V": {"r33": -1.53, "r13": 0.56, "r51": 0.24}, "refractive_indices_for_light_polarised": {"across c": 1.895, "along c": 1.91}}, "ground_state": {"method": "r²SCAN", "program": "dft", "energy_above_hull_meV_per_atom": 0, "magnetic_order": "none"}, "notes_on_the_results": {"notes": ["The electrons' response keeps r²SCAN's own gap, which is about 2.8 eV on its k-mesh, though a mesh can miss the band edges. The cell is clamped, as above its acoustic resonances, so the part that a piezoelectric strain adds is left out.", "The product n³r is largest for about the same light and field as r.", "The ratio of n³r to the clamped permittivity along the field is largest for about the same light and field as r."]}, "run_times": {"this_property": ["r²SCAN DFPT Raman tensors and χ⁽²⁾ with their ground state (22 atoms, 36 k-points, further k-points of its own for the field's response): 2.6 min on 16 vCPUs (AMD EPYC).", "r²SCAN DFPT Γ-point phonons, permittivity and Born charges with their ground state (22 atoms, 36 k-points, further k-points of its own for the field's response): 72 s on 16 vCPUs (AMD EPYC).", "Together these used 62 vCPU-minutes."]}}